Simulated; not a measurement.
{"formula": "Cr4Ru", "space_group": "I4/m", "property": "Bader charges", "method": {"name": "r²SCAN, with Bader's analysis of the density", "program": "our DFT code", "known_error": "In our tests on over 100 crystals, our DFT code's and VASP's mean charges of an element differed by 0.01 e in the median, and by about 0.3 e at most, in perchlorates, where our DFT code's match a calculation with all the electrons."}, "notes": ["A Bader charge is not an oxidation state: in a salt it's usually smaller, and in an alloy it also counts how the atoms share the space.", "Our own script averages the atoms' charges, and gives any maximum of the density on a bond between two like atoms of a non-metal or metalloid to those atoms.", "Electrons between the atoms, as in an electride, count as an atom's unless the density has a maximum there.", "The remaining notes are on the crystal's structure and ground state.", "r²SCAN puts the magnetic metals Cr, Fe and Co too low in energy beside many of their compounds, so one that has been made can seem unstable, most of all where that element is among its competing phases.", "r²SCAN can give a metal moments that are too large, or that the real one lacks, and can choose the wrong order."], "structure": {"cell": {"a": 6.645, "c": 2.944}, "sites": [["Cr", "8h", 0.1957, 0.3941, 0], ["Ru", "2a", 0, 0, 0]], "relaxed_in": "r²SCAN", "starting_structure": "a calculated one from the Alexandria database"}, "values": {"mean_charges_e": {"Cr": 0.27, "Ru": -1.09}, "mean_basin_volumes_Å3": {"Cr": 11.8, "Ru": 17.8}}, "ground_state": {"method": "r²SCAN", "program": "our DFT code", "energy_above_hull_meV_per_atom": 81, "magnetic_order": "antiferromagnetic"}, "run_times": {"this_property": ["Our DFT code, r²SCAN single point with Bader charges (10 atoms, 704 k-points, spin-polarised): 15 s on 16 vCPUs (AMD EPYC)."]}}